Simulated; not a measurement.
{"formula": "LaFe5Ga7", "space_group": "Imm2", "property": "electric field gradients and quadrupole couplings", "method": {"name": "r²SCAN", "program": "dft", "known_error": "In our tests on 74 crystals, none a known magnet or with a U, 83 quadrupole couplings lay typically 10% from the measured ones, but small ones can be far off, and in four salts with nearly degenerate d orbitals Fe's Mössbauer splittings were mostly 1.6 to 3 times too large."}, "notes": ["The gradients are for atoms at rest. Vzz is the tensor's principal value of largest size. A coupling is the size of eQVzz/h, for the isotope's tabulated quadrupole moment Q (Stone, IAEA, INDC(NDS)-0833, 2021). A site's number counts its element's sites in the structure's order.", "The gradients are those of the magnetic state, whose order, uneven filling of the orbitals or slight distortion can give a site a gradient or an asymmetry that the structure's symmetry forbids. Where it makes a site's atoms differ, the largest is given. An NQR line leaves out the hyperfine field of that order, which would split it.", "The remaining notes are on the crystal's structure and ground state.", "r²SCAN puts the magnetic metals Cr, Fe and Co too low in energy beside many of their compounds, so one that has been made can seem unstable, most of all where that element is among its competing phases.", "r²SCAN can give a metal moments that are too large, or that the real one lacks, and can choose the wrong order."], "caution": "Some of these results are doubtful; see the notes after them.", "structure": {"cell": {"a": 5.061, "b": 8.815, "c": 8.881}, "sites": [["La", "2a", 0, 0, 0], ["Fe", "2b", 0, 0.5, 0.2575], ["Fe", "8e", 0.25, 0.2487, 0.7521], ["Ga", "2a", 0, 0, 0.3424], ["Ga", "2a", 0, 0, 0.6653], ["Ga", "2b", 0, 0.5, 0.7382], ["Ga", "4d", 0, 0.2807, 0.4964], ["Ga", "4d", 0, 0.3464, 0.0093]], "relaxed_in": "r²SCAN", "starting_structure": "a calculated one from the Alexandria database"}, "values": {"sites": {"La": {"Vzz_1e21_V_per_m2": 8.82, "asymmetry": 0.39, "isotope": "139La", "quadrupole_coupling_size_MHz": 44.0, "highest_NQR_line_MHz": 9.27}, "Fe1": {"Vzz_1e21_V_per_m2": -6.24, "asymmetry": 0.7}, "Fe2": {"Vzz_1e21_V_per_m2": -4.58, "asymmetry": 0.9}, "Ga1": {"Vzz_1e21_V_per_m2": -6.39, "asymmetry": 0.24, "Vzz_axis": "along b", "isotope": "69Ga", "quadrupole_coupling_size_MHz": 26.4, "highest_NQR_line_MHz": 13.3}, "Ga2": {"Vzz_1e21_V_per_m2": 5.27, "asymmetry": 0.72, "Vzz_axis": "along c (towards a neighbouring Ga)", "isotope": "69Ga", "quadrupole_coupling_size_MHz": 21.8, "highest_NQR_line_MHz": 11.8}, "Ga3": {"Vzz_1e21_V_per_m2": 8.3, "asymmetry": 0.52, "Vzz_axis": "along c", "isotope": "69Ga", "quadrupole_coupling_size_MHz": 34.3, "highest_NQR_line_MHz": 17.9}, "Ga4": {"Vzz_1e21_V_per_m2": 7.96, "asymmetry": 0.82, "Vzz_axis": "at 79° to its shortest bond (to Fe)", "isotope": "69Ga", "quadrupole_coupling_size_MHz": 32.9, "highest_NQR_line_MHz": 18.2}, "Ga5": {"Vzz_1e21_V_per_m2": -7.51, "asymmetry": 0.95, "Vzz_axis": "at 18° to its shortest bond (to Fe)", "isotope": "69Ga", "quadrupole_coupling_size_MHz": 31.1, "highest_NQR_line_MHz": 17.7}}}, "ground_state": {"method": "r²SCAN", "program": "dft", "energy_above_hull_meV_per_atom": 53, "magnetic_order": "ferromagnetic"}, "notes_on_the_results": {"notes": ["By Löwdin's projections, Ga3's p orbital along the axis of Vzz holds 0.66 electrons, and the two across it 0.85 each on average; Ga4's p orbital along the axis of Vzz holds 0.68 electrons, and the two across it 0.85 each on average; Ga5's p orbital along the axis of Vzz holds 0.93 electrons, and the two across it 0.69 each on average. These counts move charge from anions to cations, so they compare only between sites with like neighbours, and to about 0.03 electron. In our tests such counts followed large changes of a gradient, but not always those of about 10%.", "At La, Fe1 and Fe2, a coarser mesh of k-points may change the gradient by up to a quarter, or by 0.04 × 10²¹ V/m² where it is small.", "Where the asymmetry is near 1, Vzz's sign and axis say little."]}, "run_times": {"this_property": ["r²SCAN single point with electric field gradients, 2 runs (13 atoms, spin-polarised): 69 s (500 k-points) and 2.1 min (1,215 k-points) on 16 vCPUs (AMD EPYC).", "r²SCAN single point (13 atoms, 640 k-points, spin-polarised): 1.8 min on 16 vCPUs (AMD EPYC).", "Together these used 80 vCPU-minutes."]}}